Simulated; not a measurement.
{"formula": "Y2ScS3", "space_group": "P-3m1", "property": "relaxed structure and formation energy", "method": {"name": "r²SCAN", "program": "dft", "known_error": "On compounds other than oxides and halides in our tests, it missed measured formation enthalpies by 0.06 eV per atom and volumes by 1.6% on average. Its competing phases and elements may have used any of our builds. Put on one zero, their energies agreed within 0.13 meV per atom in nine of ten, but about one magnetic run in fifty ended in another state."}, "notes": ["A learned potential took the relaxation's first steps, and DFT finished it. No distortion of lower symmetry was looked for, except any that an order of spins or orbitals brings, so the crystal may be unstable against one.", "The hull is built from a list of measured and predicted phases of these elements, in the same method. Most of those were relaxed by a learned potential and then loosely by DFT, which in a few left the potential's cell as it was.", "In our tests the cohesive energies of 22 transition metals missed by 0.4 eV per atom on average, and a compound carries its elements' errors in proportion.", "The states at the Fermi level are averaged over about 0.1 eV.", "A label such as S1 counts that element's sites, in the structure's order.", "The formation energy is relative to hcp Y (ferromagnetic in r²SCAN, unlike the real metal; the moments lower that metal by about 40 meV per Y atom), hcp Sc (ferromagnetic in r²SCAN, unlike the real metal; the moments lower that metal by about 40 meV per Sc atom) and orthorhombic S₈.", "Our list of phases has no other structure of this formula, so none was compared."], "values": {"formation_energy_eV_per_atom": -2.2, "energy_above_hull_meV_per_atom": 17, "cohesive_energy_eV_per_atom": 5.72, "band_gap_eV": 0.0, "states_at_fermi_level_per_eV_per_atom": 0.48, "unenhanced_sommerfeld_coefficient_mJ_per_K2_per_mol_of_atoms": 1.12, "density_g_per_cm3": 4.42, "volume_Å3_per_atom": 19.95, "magnetic_order": "none", "dimensions_of_bonding": 3, "is_polar": false, "nearest_neighbours_Å": {"Sc–S": 2.64, "Y–S": 2.75}, "neighbours": {"Y": "6 S at 2.75 Å [YS₆ octahedron]", "Sc": "6 S at 2.64 Å [ScS₆ octahedron, angles 87 to 93°]", "S1": "6 Y at 2.75 Å", "S2": "3 Sc at 2.64 Å and 3 Y at 2.75 Å"}, "shortest_distances_of_other_pairs_Å": {"Y–Sc": 3.78, "Y–Y": 3.84, "Sc–Sc": 3.84}, "lowest_mixture_of_other_formulas": [{"formula": "YS", "space_group": "Fm-3m", "share_of_atoms": 0.667, "formation_energy_eV_per_atom": -2.264, "structure_is_from": "the Materials Project"}, {"formula": "ScS", "space_group": "P6_3/mmc", "share_of_atoms": 0.333, "formation_energy_eV_per_atom": -2.123, "structure_is_by_analogy": true}], "energy_above_that_mixture_meV_per_atom": 17}, "structure": {"cell": {"a": 3.835, "c": 9.396}, "sites": [["Y", "2d", "1/3", "2/3", 0.3262], ["Sc", "1a", 0, 0, 0], ["S", "1b", 0, 0, 0.5], ["S", "2d", "1/3", "2/3", 0.8473]], "relaxed_in": "r²SCAN", "before_relaxation": {"source": "a calculated one from the Open Quantum Materials Database", "space_group": "P-3m1", "cell": {"a": 3.838, "c": 9.417}, "sites": [["Y", "2d", "1/3", "2/3", 0.3268], ["Sc", "1a", 0, 0, 0], ["S", "1b", 0, 0, 0.5], ["S", "2d", "1/3", "2/3", 0.8479]]}}, "notes_on_the_results": {"notes": ["Through its 6 S, Y shares edges with 9 Y and 3 Sc, and corners with 3 Y (Y–S–Y 180°) and 3 Sc. Through its 6 S, Sc shares edges with 6 Y and 6 Sc, and corners with 6 Y.", "The relaxed crystal is itself among the listed phases, one from OQMD.", "No lower state came from starting with parallel or opposed spins."]}, "run_times": {"relaxation_and_ground_state": ["The learned potential PET-MAD, first guess at the structure, which DFT may not use (6 atoms): 11 s on 4 vCPUs (Intel Xeon).", "r²SCAN single point, 9 runs: from 7 s (6 atoms, 243 k-points, light settings) to 24 s (12 atoms, 162 k-points, spin-polarised, light settings) on 4 vCPUs (AMD EPYC), summing to 1.7 min.", "r²SCAN single point, 2 runs (12 atoms, 200 k-points, spin-polarised, light settings): 10 to 13 s each on 16 vCPUs (AMD EPYC).", "r²SCAN relaxation (6 atoms, 400 k-points, 4 steps): 17 s on 4 vCPUs (AMD EPYC).", "r²SCAN single point with band energies (6 atoms, 450 k-points, bands at 235 k-points): 20 s on 4 vCPUs (AMD EPYC).", "Together these used 16 vCPU-minutes."]}}